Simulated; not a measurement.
{"formula": "PdSbF6", "space_group": "Fm-3m", "property": "Bader charges", "method": {"name": "r²SCAN, with Bader's analysis of the density", "program": "our DFT code", "known_error": "In our tests on over 100 crystals, our DFT code's and VASP's mean charges of an element differed by 0.01 e in the median, and by about 0.3 e at most, in perchlorates, where our DFT code's match a calculation with all the electrons."}, "notes": ["A Bader charge is not an oxidation state: in a salt it's usually smaller, and in an alloy it also counts how the atoms share the space.", "Our own script averages the atoms' charges, and gives any maximum of the density on a bond between two like atoms of a non-metal or metalloid to those atoms.", "Electrons between the atoms, as in an electride, count as an atom's unless the density has a maximum there.", "The values leave out spin–orbit coupling.", "The remaining notes are on the crystal's structure and ground state.", "Without a U, r²SCAN can turn an insulating oxide or halide with moments into a metal.", "r²SCAN can give a metal moments that are too large, or that the real one lacks, and can choose the wrong order."], "values": {"mean_charges_e": {"Pd": 1.12, "Sb": 3.15, "F": -0.71}, "mean_basin_volumes_Å3": {"Pd": 17.4, "Sb": 9.5, "F": 16.3}}, "structure": {"cell": {"a": 8.4}, "sites": [["Pd", "4a", 0, 0, 0], ["Sb", "4b", 0.5, 0.5, 0.5], ["F", "24e", 0.2678, 0, 0]], "relaxed_in": "r²SCAN", "starting_structure": "a calculated one from the Alexandria database"}, "ground_state": {"method": "r²SCAN", "program": "our DFT code", "energy_above_hull_meV_per_atom": 96, "magnetic_order": "ferromagnetic"}, "notes_on_the_results": {"notes": ["The basins leave out 16% of the cell, where the density is under 0.001 electrons per bohr³."]}, "run_times": {"this_property": ["Our DFT code, r²SCAN single point with Bader charges (8 atoms, 9×9×9 k-mesh, spin-polarised): 20 s on 4 vCPUs (AMD EPYC)."]}}